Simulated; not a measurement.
{"formula": "RbMgBO3", "space_group": "P2_13", "property": "phonon spectrum", "method": {"name": "harmonic phonons by finite displacements in r²SCAN", "program": "The DFT code for the forces and phonopy 4.13 for the interpolation, with our own scripts for the force constants and sums", "known_error": "In our tests of r²SCAN on insulators without moments, the highest optical frequency at Γ, without any longitudinal shift, was typically 1.3% from the measured one (91 crystals) and the entropy at 298 K 1.2% (62), with nine in ten within about 6 and 4%, but one soft polar mode was 30% too low."}, "notes": ["The force constants are from frozen waves at 4 distinct wavevectors, on a superlattice that is at least 13 Å across.", "The LO–TO splitting is from Born charges and ε∞ found by perturbation theory with r²SCAN.", "The optical frequencies at Γ are without the shift of the longitudinal modes.", "The sums over the modes are given whether or not the crystal survives to each temperature, and leave out anharmonicity and thermal expansion.", "An instability between the calculated wavevectors could be missed, as could a weak one to a uniform strain.", "The Debye temperature is that of a Debye spectrum with the same mean frequency, and can lie far from the usual one, which rests on the sound waves.", "The dispersion's lines are in the reciprocal axes of the conventional cell, and run from Γ up to the wave that doubles the primitive cell. A point with * is interpolated, which is least sure for the lowest branches, and can make a real mode imaginary. At ζ = 0 the longitudinal modes have their shift for that direction.", "The remaining notes are on the crystal's structure and ground state.", "The gap in r²SCAN is typically 20 to 30% too narrow, by our tests."], "structure": {"cell": {"a": 6.936}, "sites": [["Rb", "4a", 0.1079, 0.1079, 0.1079], ["Mg", "4a", 0.39, 0.39, 0.39], ["B", "4a", 0.8531, 0.8531, 0.8531], ["O", "12b", 0.0002, 0.347, 0.7797]], "relaxed_in": "r²SCAN", "starting_structure": "a calculated one from the Materials Project"}, "values": {"has_imaginary_modes": false, "highest_frequency_cm-1": 1391, "optical_frequencies_at_gamma_cm-1": [83, 83, 89, 89, 89, 98, 98, 98, 104, 134, 134, 134, 141, 142, 142, 192, 192, 192, 206, 206, 206, 230, 230, 230, 231, 240, 240, 240, 240, 240, 270, 270, 270, 289, 289, 289, 330, 356, 356, 356, 356, 356, 396, 396, 396, 617, 617, 629, 629, 629, 651, 651, 651, 738, 746, 746, 746, 930, 930, 930, 932, 1313, 1313, 1320, 1320, 1320, 1336, 1336, 1336], "highest_longitudinal_frequency_at_gamma_cm-1": 1391, "frequencies_at_zone_boundary_cm-1": {"X": [63, 63, 65, 65, 80, 80, 89, 89, 102, 102, 104, 104, 131, 131, 133, 133, 154, 154, 175, 175, 196, 196, 205, 205, 220, 220, 224, 224, 243, 243, 246, 246, 254, 254, 283, 283, 302, 302, 304, 304, 355, 355, 357, 357, 384, 384, 424, 424, 623, 623, 623, 623, 643, 643, 652, 652, 741, 741, 750, 750, 930, 930, 932, 932, 1310, 1310, 1313, 1313, 1329, 1329, 1373, 1373], "M": [71, 71, 71, 71, 79, 79, 88, 88, 95, 95, 113, 113, 121, 121, 128, 128, 168, 168, 169, 169, 185, 185, 208, 208, 229, 229, 230, 230, 251, 251, 254, 254, 257, 257, 259, 259, 295, 295, 303, 303, 357, 357, 357, 357, 401, 401, 403, 403, 624, 624, 627, 627, 640, 640, 653, 653, 742, 742, 749, 749, 930, 930, 932, 932, 1299, 1299, 1320, 1320, 1327, 1327, 1377, 1377], "R": [77, 77, 77, 77, 79, 79, 79, 79, 108, 108, 108, 108, 132, 132, 132, 132, 162, 162, 162, 162, 183, 183, 183, 183, 239, 239, 239, 239, 240, 240, 240, 240, 272, 272, 272, 272, 303, 303, 303, 303, 358, 358, 358, 358, 393, 393, 393, 393, 624, 624, 624, 624, 649, 649, 649, 649, 745, 745, 745, 745, 931, 931, 931, 931, 1299, 1299, 1299, 1299, 1363, 1363, 1363, 1363]}, "dispersion_cm-1": {"(ζ, 0, 0)": {"ζ = 0": [0, 0, 0, 83, 83, 89, 89, 89, 98, 98, 99, 104, 134, 134, 141, 142, 142, 149, 192, 192, 192, 206, 206, 206, 230, 230, 231, 235, 240, 240, 241, 241, 241, 270, 270, 271, 289, 289, 289, 330, 355, 355, 356, 356, 395, 396, 396, 443, 617, 617, 629, 629, 636, 651, 651, 651, 738, 746, 746, 753, 930, 930, 930, 932, 1313, 1313, 1321, 1321, 1321, 1336, 1336, 1391], "ζ = 1/4*": [35, 35, 59, 80, 82, 83, 88, 91, 92, 99, 102, 104, 132, 134, 136, 137, 145, 154, 177, 193, 196, 197, 210, 210, 220, 220, 230, 230, 236, 238, 246, 246, 248, 261, 281, 282, 289, 292, 296, 323, 355, 356, 356, 357, 388, 390, 408, 438, 619, 619, 627, 628, 638, 648, 651, 652, 739, 744, 748, 752, 930, 930, 931, 932, 1310, 1313, 1316, 1317, 1325, 1330, 1354, 1386], "ζ = 1/2": [63, 63, 65, 65, 80, 80, 89, 89, 102, 102, 104, 104, 131, 131, 133, 133, 154, 154, 175, 175, 196, 196, 205, 205, 220, 220, 224, 224, 243, 243, 246, 246, 254, 254, 283, 283, 302, 302, 304, 304, 355, 355, 357, 357, 384, 384, 424, 424, 623, 623, 623, 623, 643, 643, 652, 652, 741, 741, 750, 750, 930, 930, 932, 932, 1310, 1310, 1313, 1313, 1329, 1329, 1373, 1373]}, "(ζ, ζ, 0)": {"ζ = 0": [0, 0, 0, 83, 83, 89, 89, 89, 98, 98, 99, 104, 134, 134, 141, 142, 142, 149, 192, 192, 192, 206, 206, 206, 230, 230, 231, 235, 240, 240, 241, 241, 241, 270, 270, 271, 289, 289, 289, 330, 355, 355, 356, 356, 395, 396, 396, 443, 617, 617, 629, 629, 636, 651, 651, 651, 738, 746, 746, 753, 930, 930, 930, 932, 1313, 1313, 1321, 1321, 1321, 1336, 1336, 1391], "ζ = 1/4*": [43, 48, 76, 77, 81, 84, 86, 91, 96, 96, 104, 104, 130, 131, 133, 135, 147, 160, 175, 182, 188, 198, 206, 212, 218, 227, 230, 234, 238, 241, 243, 246, 257, 261, 272, 274, 285, 297, 307, 317, 354, 356, 357, 361, 384, 398, 404, 430, 619, 621, 626, 629, 638, 646, 652, 653, 740, 743, 748, 751, 930, 930, 931, 932, 1304, 1307, 1320, 1322, 1324, 1326, 1362, 1385], "ζ = 1/2": [71, 71, 71, 71, 79, 79, 88, 88, 95, 95, 113, 113, 121, 121, 128, 128, 168, 168, 169, 169, 185, 185, 208, 208, 229, 229, 230, 230, 251, 251, 254, 254, 257, 257, 259, 259, 295, 295, 303, 303, 357, 357, 357, 357, 401, 401, 403, 403, 624, 624, 627, 627, 640, 640, 653, 653, 742, 742, 749, 749, 930, 930, 932, 932, 1299, 1299, 1320, 1320, 1327, 1327, 1377, 1377]}, "(ζ, ζ, ζ)": {"ζ = 0": [0, 0, 0, 83, 83, 89, 89, 89, 98, 98, 99, 104, 134, 134, 141, 142, 142, 149, 192, 192, 192, 206, 206, 206, 230, 230, 231, 235, 240, 240, 241, 241, 241, 270, 270, 271, 289, 289, 289, 330, 355, 355, 356, 356, 395, 396, 396, 443, 617, 617, 629, 629, 636, 651, 651, 651, 738, 746, 746, 753, 930, 930, 930, 932, 1313, 1313, 1321, 1321, 1321, 1336, 1336, 1391], "ζ = 1/4*": [52, 54, 75, 81, 82, 84, 87, 87, 97, 102, 104, 105, 122, 130, 133, 140, 146, 162, 172, 178, 181, 193, 205, 212, 223, 229, 229, 234, 237, 243, 247, 250, 253, 268, 268, 270, 288, 295, 311, 315, 354, 355, 359, 361, 386, 399, 400, 421, 620, 622, 626, 629, 640, 645, 653, 653, 741, 743, 748, 750, 930, 931, 931, 932, 1301, 1307, 1310, 1314, 1334, 1336, 1365, 1382], "ζ = 1/2": [77, 77, 77, 77, 79, 79, 79, 79, 108, 108, 108, 108, 132, 132, 132, 132, 162, 162, 162, 162, 183, 183, 183, 183, 239, 239, 239, 239, 240, 240, 240, 240, 272, 272, 272, 272, 303, 303, 303, 303, 358, 358, 358, 358, 393, 393, 393, 393, 624, 624, 624, 624, 649, 649, 649, 649, 745, 745, 745, 745, 931, 931, 931, 931, 1299, 1299, 1299, 1299, 1363, 1363, 1363, 1363]}}, "density_of_states": {"bin_width_cm-1": 100, "percent_of_modes": [13, 18, 22, 11, 3, 0, 11, 6, 0, 6, 0, 0, 1, 11]}, "mean_frequency_cm-1": 453, "mean_frequency_by_element_cm-1": {"Rb": 96, "Mg": 302, "B": 923, "O": 466}, "debye_temperature_of_the_mean_frequency_K": 869, "widest_gap_cm-1": 366, "branch_groups": [{"branches": 40, "range_cm-1": [0, 330], "kinetic_energy_percent": {"O": 50, "Rb": 30, "Mg": 15}}, {"branches": 4, "range_cm-1": [354, 361], "kinetic_energy_percent": {"Mg": 72, "O": 25}}, {"branches": 4, "range_cm-1": [384, 443], "kinetic_energy_percent": {"Mg": 76, "O": 19}}, {"branches": 4, "range_cm-1": [617, 629], "kinetic_energy_percent": {"O": 93}}, {"branches": 4, "range_cm-1": [636, 653], "kinetic_energy_percent": {"O": 95}}, {"branches": 4, "range_cm-1": [738, 753], "kinetic_energy_percent": {"B": 78, "O": 21}}, {"branches": 4, "range_cm-1": [930, 932], "kinetic_energy_percent": {"O": 100}}, {"branches": 8, "range_cm-1": [1298, 1391], "kinetic_energy_percent": {"B": 74, "O": 26}}], "zero_point_energy_meV_per_atom": 84.3, "vibrational_free_energy_meV_per_atom": {"50 K": 84, "100 K": 82, "200 K": 72, "298 K": 54, "600 K": -33, "1000 K": -200}, "vibrational_entropy_J_per_K_mol_atoms": {"50 K": 1.8, "100 K": 6.0, "200 K": 14.0, "298 K": 20.3, "600 K": 34.1, "1000 K": 45.7}, "isochoric_heat_capacity_J_per_K_mol_atoms": {"50 K": 3.7, "100 K": 8.7, "200 K": 14.3, "298 K": 17.4, "600 K": 21.7, "1000 K": 23.6}, "isochoric_specific_heat_at_298_K_J_per_g_K": 0.618, "mean_on_site_force_constant_N_per_m": {"Rb": 53, "Mg": 150, "B": 667, "O": 310}, "rms_displacement_along_one_axis_at_298_K_Å": {"Rb": 0.112, "Mg": 0.091, "B": 0.088, "O": 0.103}, "rms_displacement_along_one_axis_at_0_K_Å": {"Rb": 0.048, "Mg": 0.053, "B": 0.055, "O": 0.062}}, "ground_state": {"method": "r²SCAN", "program": "dft", "energy_above_hull_meV_per_atom": 0, "magnetic_order": "none"}, "notes_on_the_results": {"notes": ["The zone's boundary is listed only where a wave doubles the cell. The softest mode there has 70% of its kinetic energy on Rb and 19% on O, and moves the atoms mostly across the wavevector. Rb moves furthest."]}, "run_times": {"this_property": ["r²SCAN single point, 13 runs (24 atoms, 32 k-points): 12 to 27 s each on 4 vCPUs (AMD EPYC), summing to 4.7 min.", "r²SCAN single point, 43 runs (48 atoms, 16 k-points): 11 to 21 s each on 16 vCPUs (AMD EPYC), summing to 11 min.", "r²SCAN DFPT permittivity and Born charges with their ground state (24 atoms, 32 k-points, further k-points of its own for the field's response): 11 s on 16 vCPUs (AMD EPYC).", "phonopy, phonon spectrum and thermal properties from given force constants (24 atoms): 4 s on 4 vCPUs (AMD EPYC).", "phonopy, phonon density of states from given force constants (24 atoms): 3 s on 4 vCPUs (AMD EPYC).", "phonopy, phonon dispersion from given force constants (24 atoms): 3 s on 4 vCPUs (AMD EPYC).", "Together these used 3.4 vCPU-hours."]}}